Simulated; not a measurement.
{"formula": "LaYPd5Si2", "space_group": "P4/mmm", "property": "orbital make-up of the electronic states", "method": {"name": "r²SCAN, with Löwdin's projections of the states", "program": "our DFT code", "known_error": "In our tests on 61 crystals, our DFT code and VASP agreed within 0.05 eV on a centre and 1 point on a share nine times in ten, but another choice of orbitals often changes a share by 10 to 60% of itself, and typically moves a centre by 0.1 eV, or by 0.3 for an early metal's d and 0.7 for a metal's p."}, "notes": ["Our DFT code projects the states on free atoms' orbitals, made orthogonal by Löwdin's method, and our own script averages over energy, so counts and shares are approximate.", "A shell's centre is the mean energy of the middle 80% of its filled states, over all its element's atoms, and its marks are the means around their 10% and 90% points. Its count includes its share of the bonds, so a formally empty shell has one too.", "Energies are from the Fermi level, and states are counted down to −12 eV, or −17 for La 5d, Y 4d and Si 3p. A shell may have gaps between its marks, so its centre is a mean and needn't be a level. Weight in a distant band can pull a mark far out, and the centre too.", "Densities of states are of both spins, and are converged to about 5%, except beside narrow peaks and in dips. Those at the Fermi level are averaged over about 0.1 eV, so beside a steep edge they take in its tail.", "The rest of the states lies in shells that aren't named, such as most elements' outer s, or in no orbital, as between the atoms. Most metals' empty p shells aren't projected on, so their neighbours' counts and shares take in part of that weight.", "The d shells of La and Y are wide enough to take in part of the neighbours' states, so their weight in the filled states and at the Fermi level can be too high.", "The f shell of La is empty in the free atom, so its count is mixed in from other states, and its weight in the filled states and at the Fermi level depends much on the projection."], "structure": {"cell": {"a": 4.205, "c": 9.039}, "sites": [["La", "1a", 0, 0, 0], ["Y", "1b", 0, 0, 0.5], ["Pd", "1c", 0.5, 0.5, 0], ["Pd", "4i", 0, 0.5, 0.2382], ["Si", "2h", 0.5, 0.5, 0.371]], "relaxed_in": "r²SCAN", "starting_structure": "a calculated one from the Alexandria database"}, "values": {"filled_shells": {"La 5d": {"electrons_per_atom": 2.2, "centre_eV": -3.17, "lower_mark_eV": -5.1, "upper_mark_eV": -0.7}, "La 4f": {"electrons_per_atom": 0.2, "centre_eV": -2.91, "lower_mark_eV": -4.4, "upper_mark_eV": -0.7}, "Y 4d": {"electrons_per_atom": 1.9, "centre_eV": -2.83, "lower_mark_eV": -7.4, "upper_mark_eV": -0.2}, "Pd 4d": {"electrons_per_atom": 9.3, "centre_eV": -3.49, "lower_mark_eV": -5.0, "upper_mark_eV": -2.1}, "Si 3p": {"electrons_per_atom": 3.0, "centre_eV": -3.66, "lower_mark_eV": -6.4, "upper_mark_eV": -0.6}}, "states_at_the_fermi_level_per_eV_per_atom": 0.34, "mean_states_per_eV_per_atom_in_ranges_from_the_fermi_level": {"−1.5 to 0 eV": 0.41, "−0.3 to 0 eV": 0.42, "0 to 0.3 eV": 0.28, "0 to 1.5 eV": 0.31}, "shares_at_the_fermi_level_percent": {"Pd 4d": 29, "Si 3p": 26, "Y 4d": 20, "La 5d": 7, "La 4f": 1, "the rest": 17}, "states_at_the_fermi_level_per_eV_per_atom_of_its_element": {"La 5d": 0.21, "La 4f": 0.035, "Y 4d": 0.63, "Pd 4d": 0.18, "Si 3p": 0.39}}, "ground_state": {"method": "r²SCAN", "program": "our DFT code", "energy_above_hull_meV_per_atom": 37, "magnetic_order": "none"}, "notes_on_the_results": {"notes": ["Within 1.5 eV of the Fermi level the density of states, per eV and atom and averaged over about 0.1 eV, is highest (0.60) at the upper end of that range. Within 1.5 eV of the Fermi level it is lowest (0.20) at +0.80 eV."]}, "run_times": {"this_property": ["Our DFT code, r²SCAN single point with density of states (9 atoms, 324 k-points, 2,048-point k-mesh for the density of states): 18 s on 16 vCPUs (AMD EPYC)."]}}